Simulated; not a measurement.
{"film": "amorphous Ga–Zn oxide (Ga:Zn = 1:5)", "defect": "one added H", "method": "Plane-wave PAW DFT in VASP 6.6.1, with the potentials In_d, Ga_d_GW, Zn, O and H, at 450 eV, in a periodic amorphous cell of about 72 metal atoms, made self-consistent at the one k-point (¼, ¼, ¼). Each run begins with a rough one in PBEsol, which in a charged cell gives a BRMIX warning, as it starts from neutral atoms. Every run is a single point at a structure that r²SCAN relaxed in our DFT code, in a cell that a learned potential had quenched. A defect's structure is a minimum from a search about one site. It needn't be the lowest there, nor its charge the stable one. The cell has one defect for about 100 O, and a uniform background cancels any charge. Its O are matched to the perfect film's by the least movement, which also names any vacant site, and a distance from the defect is from the nearest of that site and its H. r²SCAN and LAK are meta-GGAs, and HSE06 is a screened hybrid. A quadrupole coupling, as NMR sees it, is C_Q = eQV_zz/h, where V_zz is the largest principal value in size of the electric field gradient at the nucleus, with the atoms at rest and no spin. η is that tensor's asymmetry, from 0 to 1, and near 1 the sign of C_Q means little. Q is 2.85783 for ²H, −25.58 for ¹⁷O, 772 for ¹¹⁵In, 107 for ⁷¹Ga and 122 for ⁶⁷Zn, in mb (Pyykkö, Mol. Phys. 116, 1328, 2018), the last good to 8%. The cores are frozen, so their polarisation is left out. The atoms described are any H, any hydroxyl's O, the nearest metal to any H on metal and, where electrons are trapped, the nearby metal or pair of metals whose spheres gain most s electrons in r²SCAN. Beside an H, those must also match the metals that hold the electrons in our DFT code. If that leaves no O or no metal, the most changed one is added, which is that within 4 Å whose 1s level the defect moves most, up or down. In, Ga and Zn count as bonded to O within 2.65, 2.35 and 2.5 Å, and to H within 2.45, 2.2 and 2.25, and H to O within 1.3.", "film's_making": "The film is modelled by 7 cubic, periodic and stoichiometric cells of 150 atoms, with no surface and no hydrogen of their own. A learned potential cooled each from a melt, at 30 K/ps from 1,900 to 700 K, at no pressure. Most compositions were cooled more slowly, but those like this one then tend to crystallise. 1 more of this film's cells was dropped for beginning to crystallise. r²SCAN relaxed the cells to zero pressure, though a cube keeps a shear stress of about 1 GPa, and aged them: it put a vacancy (neutral, and +2) or a proton at each O, or a hydride beside each metal atom, relaxed, undid that and relaxed again, and kept any form that was over 0.04 eV lower with no O–O or metal–metal bond. A wider search can still find lower ones. A sputtered or ALD film isn't made so, and its structure may differ.", "known_errors": "Against PySCF's r²SCAN with all electrons in 11 small molecules, the gradients at In, Ga and Zn were on average 10 to 12% too small with the usual potentials, and 2 to 4% with semicore ones, which free the next s and p shells. With either they were about 4% too small at O, and 3% too large at H. In four cells of amorphous InGaZnO₄, semicore potentials raised In's by 10%, Ga's by 9% and Zn's by 4%. No value here is corrected for that. In five defects' cells with the usual potentials, a cutoff of 600 eV or four k-points moved an element's in r²SCAN by under 1% on average. No larger cell was tried, and no second code has repeated a film.", "lab_check": "Against seven measured couplings of Zn, Ga and O in crystalline oxides and hydroxides, r²SCAN's median miss was 20%, which misses our bar of 15%, LAK's 20% and HSE06's 18%. r²SCAN's were 20 to 26% too small at three Ga, 43% at the one Zn, and up to 17% too large at three O. With semicore potentials, which we tried afterwards, its median miss was 18%. We found none at In or H, or in a film.", "series": "Quadrupole couplings: added H atoms in amorphous Ga–Zn oxide (Ga:Zn = 1:5)", "cell": {"name": "cell 4, site 141", "atoms_with_no_defect": "Ga12 Zn60 O78", "side_Å": 12.46, "film's_density_g/cm³": 5.27}, "charge": "+1", "hydrogen_is": "a hydroxyl", "atoms_within_4_Å_of_the_defect_or_described_below,_by_their_numbers_in_this_cell,_xyz_in_Å": "H 150: 0.00 0.00 0.00; O 86: -0.25 -0.59 -0.76; O 141: 0.45 1.18 1.08; Zn 47: 1.19 -0.30 -2.14; Ga 3: -0.59 2.45 0.24; Zn 71: -0.76 -2.41 -0.30; Zn 67: -0.52 -0.13 2.54; Zn 51: -1.60 0.25 -2.12; O 140: -1.74 1.84 -1.02; O 90: -2.08 0.60 1.82; O 79: 0.91 -3.05 0.79; O 75: 2.55 -1.50 -1.59; Zn 60: 1.80 1.82 2.26; O 148: 1.60 1.51 -2.79; O 72: -0.26 -0.42 -3.52; Zn 64: 2.77 -2.55 0.12; O 147: 1.00 0.30 3.67; O 88: -1.66 -2.82 -2.08; O 120: -2.19 -3.09 0.85; O 89: 0.32 3.76 -0.96", "nuclei": [{"nucleus": "²H of atom 150", "is": "a hydroxyl's H", "neighbours_(and_how_many_O_each_metal_has)": "nearest O at 0.994 and 1.67 Å; its O has Zn at 1.94 Å (4 O), Zn at 2.01 Å (4 O), Zn at 2.10 Å (4 O)", "C_Q_MHz": {"r²SCAN": 0.206, "LAK": 0.204, "HSE06": 0.206}, "η": {"r²SCAN": 0.07, "LAK": 0.07, "HSE06": 0.07}}, {"nucleus": "¹⁷O of atom 86", "is": "a hydroxyl's O", "neighbours_(and_how_many_O_each_metal_has)": "Zn at 1.94 Å (4 O), Zn at 2.01 Å (4 O), Zn at 2.10 Å (4 O); H at 0.994 Å", "from_the_defect_Å": 0.99, "in_the_perfect_film": "Zn at 1.91 Å (4 O), Zn at 1.98 Å (4 O), Zn at 1.98 Å (4 O), Zn at 2.04 Å (4 O)", "moved_from_there_Å": 0.28, "in_the_perfect_film_in_r²SCAN": {"C_Q_MHz": -2.8, "η": 0.67}, "C_Q_MHz": {"r²SCAN": -4.35, "LAK": -4.53, "HSE06": -4.44}, "η": {"r²SCAN": 0.81, "LAK": 0.72, "HSE06": 0.81}}, {"nucleus": "⁶⁷Zn of atom 67", "is": "the most changed metal within 4 Å", "neighbours": "O at 1.86, 1.94, 2.19 and 2.26 Å; nearest metal Zn at 2.84 Å", "from_the_defect_Å": 2.59, "in_the_perfect_film": "O at 1.90, 1.92, 1.98 and 2.34 Å; nearest metal Ga at 2.99 Å", "moved_from_there_Å": 1.19, "in_the_perfect_film_in_r²SCAN": {"C_Q_MHz": 22.7, "η": 0.48}, "C_Q_MHz": {"r²SCAN": -38.6, "LAK": -39.1, "HSE06": -40.1}, "η": {"r²SCAN": 0.85, "LAK": 0.86, "HSE06": 0.8}}], "other_atoms_within_4_Å": {"columns": "the atom (and its neighbours), its distance from the defect in Å, C_Q in MHz in the perfect film in r²SCAN, the same here in r²SCAN, LAK and HSE06, and η here in r²SCAN", "rows": ["O 141 (GaZn2) 1.67 -4.41 4.37 4.09 4.49 0.78", "Zn 47 (4 O) 2.46 23.8 24.7 25.1 25.0 0.77", "Ga 3 (4 O) 2.53 20.9 26.7 26.9 27.8 0.64", "Zn 71 (4 O) 2.55 23.2 24.0 24.5 24.3 0.53", "Zn 51 (4 O) 2.67 25.5 32.0 32.7 32.6 0.22", "O 140 (GaZn2) 2.73 4.60 5.10 4.78 5.24 0.82", "O 90 (GaZn2) 2.83 5.17 4.14 3.90 4.24 0.55", "O 79 (Zn4) 3.27 1.54 1.54 1.48 1.55 0.19", "O 75 (GaZn3) 3.36 -0.89 1.42 1.26 1.49 0.09", "Zn 60 (4 O) 3.41 49.0 49.4 50.4 49.8 0.43", "O 148 (GaZn3, was GaZn2) 3.55 4.04 3.07 2.86 3.16 0.34", "O 72 (Zn4) 3.55 2.78 -2.03 -1.92 -2.06 0.62", "Zn 64 (4 O) 3.77 -15.9 -16.0 -16.3 -16.9 0.70", "O 147 (GaZn3) 3.81 3.28 -2.89 -2.74 -3.06 0.38", "O 88 (Zn4) 3.87 1.85 -2.02 -1.97 -2.04 0.84", "O 120 (Zn4) 3.88 -1.71 -1.66 -1.51 -1.76 0.03", "O 89 (Ga2Zn2) 3.90 -2.50 2.84 2.74 2.93 0.92"]}, "run_times": ["r²SCAN ground state, with core levels and field gradients, in VASP, 2 runs (150 to 151 atoms): 371 to 489 s each on 16 vCPUs (AMD EPYC).", "LAK ground state, with core levels and field gradients, in VASP (151 atoms): 548 s on 16 vCPUs (AMD EPYC).", "HSE06 ground state, with core levels and field gradients, in VASP (151 atoms): 2,332 s on 16 vCPUs (AMD EPYC)."]}